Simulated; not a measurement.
{"formula": "K3Na2ZnF9", "space_group": "P-3m1", "property": "Bader charges", "method": {"name": "r²SCAN, with Bader's analysis of the density", "program": "our DFT code", "known_error": "In our tests on over 100 crystals, our DFT code's and VASP's mean charges of an element differed by 0.01 e in the median, and by about 0.3 e at most, in perchlorates, where our DFT code's match a calculation with all the electrons."}, "notes": ["A Bader charge is not an oxidation state: in a salt it's usually smaller, and in an alloy it also counts how the atoms share the space.", "Our own script averages the atoms' charges, and gives any maximum of the density on a bond between two like atoms of a non-metal or metalloid to those atoms.", "Electrons between the atoms, as in an electride, count as an atom's unless the density has a maximum there.", "The remaining notes are on the crystal's structure and ground state.", "Without a U, r²SCAN can turn an insulating oxide or halide with moments into a metal.", "r²SCAN can give a metal moments that are too large, or that the real one lacks, and can choose the wrong order."], "caution": "The crystal's structure or ground state is in some doubt; see the notes after the results.", "structure": {"cell": {"a": 5.833, "c": 7.41}, "sites": [["K", "1a", 0, 0, 0], ["K", "2d", "1/3", "2/3", 0.3129], ["Na", "2d", "1/3", "2/3", 0.8157], ["Zn", "1b", 0, 0, 0.5], ["F", "3e", 0.5, 0, 0], ["F", "6i", 0.1543, 0.8457, 0.6481]], "relaxed_in": "r²SCAN", "starting_structure": "a calculated one from the Alexandria database"}, "values": {"mean_charges_e": {"K": 0.91, "Na": 0.89, "Zn": 1.75, "F": -0.7}, "mean_basin_volumes_Å3": {"K": 19.5, "Na": 7.1, "Zn": 7.0, "F": 15.4}}, "ground_state": {"method": "r²SCAN", "program": "our DFT code", "energy_above_hull_meV_per_atom": 45, "magnetic_order": "ferromagnetic"}, "notes_on_the_results": {"notes": ["The remaining notes are on the crystal's structure and ground state.", "The Zn ions lie on a symmetry axis and, by a rough count from the net moment, may have their d level partly filled. Uniform strains that split it led to no clearly lower state, but no run started from a Jahn–Teller distortion that alternates from ion to ion. So r²SCAN could have missed a gap that needs such a distortion, or an order of the orbitals or charges.", "The ground state's Fermi level lies about 0.2 eV below a gap of about 7.0 eV, with 2 holes between them for every 15 atoms."]}, "run_times": {"this_property": ["Our DFT code, r²SCAN single point with Bader charges (15 atoms, 525 k-points, spin-polarised): 46 s on 16 vCPUs (Intel Xeon)."]}}